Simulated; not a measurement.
{"formula": "SrGaP", "space_group": "Pnma", "property": "band gap", "method": {"name": "HSE06, without phonons or spin–orbit coupling", "program": "dft", "known_error": "In our tests HSE06 closed several narrow gaps, of up to 0.3 eV, and an optical one of 0.75 eV. A zero can also be false where the real crystal has a lower symmetry."}, "caution": "The crystal's structure or ground state is in some doubt; see the notes after the results.", "values": {"band_gap_eV": 0.0}, "structure": {"cell": {"a": 7.257, "b": 4.619, "c": 8.689}, "sites": [["Sr", "4c", 0.1286, 0.25, 0.1624], ["Ga", "4c", 0.4904, 0.25, 0.9248], ["P", "4c", 0.1621, 0.25, 0.8178]], "relaxed_in": "r²SCAN", "starting_structure": "a calculated one from the Open Quantum Materials Database"}, "ground_state": {"method": "r²SCAN", "program": "dft", "energy_above_hull_meV_per_atom": 13, "band_gap_eV": 0.0, "magnetic_order": "none"}, "notes_on_the_results": {"notes": ["The valence and conduction bands overlap, by at least 0.14 eV.", "The remaining notes are on the crystal's structure and ground state.", "The ground state's bands, in r²SCAN, touch or overlap only slightly, and that functional can close a real gap."]}, "run_times": {"this_property": ["HSE06 single point with band energies (12 atoms, 72 k-points, bands at 9 k-points): 18 s on 16 vCPUs (AMD EPYC)."]}}